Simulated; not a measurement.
{"formula": "KCu3P3O8F6", "space_group": "C2/c", "property": "effective masses", "method": {"name": "r²SCAN without spin–orbit coupling or phonons, as the bare bands' conductivity masses, averaged over each edge's carriers at 300 K", "program": "The DFT code and BoltzTraP2 26.3.1"}, "notes": ["A carrier's mass is the harmonic mean over directions.", "The distance to the next band is the least at one k-point, among the states within 0.1 eV of the edge.", "A density-of-states mass is that of one band with both spins which would hold as many carriers.", "The moments are held in their order, which a real crystal may have lost at 300 K. Another order, even of nearly the same energy, can halve or double a heavy mass.", "Values are capped at 50 mₑ. A heavier mass is only rough, and the interpolation's noise can make it far too light.", "Coordinates of k are in the reciprocal axes of the conventional cell.", "The remaining notes are on the crystal's structure and ground state.", "r²SCAN can choose the wrong magnetic order, or give one to a crystal that really has none."], "caution": "Some of these results are doubtful; see the notes after them.", "values": {"electron_mass_mₑ": 38, "electron_masses_by_direction_mₑ": {"at 6° from the normal to the bc plane": 23, "along b": 44, "at 6° from c": "over 50"}, "electron_density_of_states_mass_mₑ": 13, "effective_density_of_conduction_states_at_300_K_per_cm3": 1.2e+21, "conduction_bottom_at": "Γ", "distance_to_the_next_conduction_band_of_its_spin_eV": 0.0, "distance_to_the_conduction_bottom_of_the_other_spin_eV": 3.1, "hole_mass_mₑ": 8.1, "hole_masses_by_direction_mₑ": {"along c": 2.8, "along b": "over 50", "normal to the bc plane": "over 50"}, "hole_density_of_states_mass_mₑ": 9.6, "effective_density_of_valence_states_at_300_K_per_cm3": 7.5e+20, "valence_top_at": "zone-boundary point k = (1, 0, 0)", "distance_to_the_next_valence_band_of_its_spin_eV": 0.0, "distance_to_the_valence_top_of_the_other_spin_eV": 0.53}, "structure": {"cell": {"a": 18.95, "b": 7.672, "c": 7.739, "beta": 102.45}, "sites": [["K", "4e", 0, 0.1753, 0.25], ["Cu", "4c", 0.25, 0.25, 0], ["Cu", "8f", 0.1638, 0.4714, 0.3167], ["P", "4e", 0, 0.6264, 0.25], ["P", "8f", 0.1733, 0.1766, 0.5914], ["O", "8f", 0.0611, 0.4727, 0.7082], ["O", "8f", 0.1318, 0.2691, 0.4288], ["O", "8f", 0.1947, 0.2945, 0.7533], ["O", "8f", 0.2336, 0.06, 0.5634], ["F", "8f", 0.0269, 0.2391, 0.9007], ["F", "8f", 0.1137, 0.0505, 0.6378], ["F", "8f", 0.171, 0.3472, 0.0727]], "relaxed_in": "r²SCAN", "starting_structure": "a calculated one from the Materials Project"}, "ground_state": {"method": "r²SCAN", "program": "dft", "energy_above_hull_meV_per_atom": 22, "magnetic_order": "ferromagnetic", "kind_of_order_is_decided_in_this_method": false}, "notes_on_the_results": {"notes": ["Electrons, whose edge lies at Γ: 23.4 mₑ at 6° from the normal to the bc plane, 44.0 along b and 74 at 6° from c, with a harmonic mean of 38.0. Their density-of-states mass, that of one band with both spins which would hold as many carriers as all their valleys do, is 13.2 mₑ. At the edge's own wavevector, the next band of its spin lies 0.06 eV higher. Among the states within 0.1 eV of the edge, that vertical distance falls to zero. The other spin's edge lies about 3.10 eV higher.", "The valence band comes within 0.02 eV of its top at Γ too.", "Holes, whose edge lies at the zone-boundary point k = (1, 0, 0): 2.78 mₑ along c, 170 along b and 270 normal to the bc plane, with a harmonic mean of 8.12. Their band comes within 0.02 eV of that edge at Γ, where the gap counts as direct. Their density-of-states mass, that of one band with both spins which would hold as many carriers as all their valleys do, is 9.61 mₑ. At the edge's own wavevector, the next band of its spin lies 0.01 eV lower. Among the states within 0.1 eV of the edge, that vertical distance falls to zero. The other spin's edge lies about 0.53 eV lower.", "The gap of these bands, 1.05 eV, is well under HSE06's, 4.27, but HSE06 can overstate the gaps of such compounds, so either may be the nearer.", "The remaining notes are on the crystal's structure and ground state.", "The magnetic order is undecided, since the lowest states are too close to rank with confidence.", "Without a U, the gap in r²SCAN of a compound with moments on an open d shell can be several times too narrow."], "on_the_method": {"known_error": "We have no test on magnets or on bands as narrow as its electrons' and holes', whose masses depend strongly on the functional, and whose real carriers often hop as small polarons."}}, "run_times": {"this_property": ["r²SCAN single point with band energies, 8 runs (42 atoms, 100 k-points, spin-polarised): from 39 s (bands at 2 k-points) to 3.4 min (bands at 227 k-points) on 16 vCPUs (AMD EPYC), summing to 16 min.", "BoltzTraP2, band interpolation and Boltzmann transport (42 atoms, 10 bands, 459 irreducible k-points): 5 s on 4 vCPUs (AMD EPYC).", "Together these used 4.2 vCPU-hours."]}}